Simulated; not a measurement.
{"material": "amorphous SiO₂/largely crystalline HfO₂ with an oxide layer of 75% Pb and 25% Ce", "family": "dipole layers between amorphous silica and largely crystalline hafnia", "design": {"dopant": "Pb", "codopant": "Ce", "share": 25}, "added_cations_1e14_per_cm2": {"Ce": 1.81, "Pb": 5.44}, "method": "Learned potentials made this structure. NEP89 quenched the two films, and PET-MAD relaxed them, and then, with every mass set to 25 u, melted the middle of the stack at 5000 K, held it at 3200 K for 4.5 ps, cooled it to 1400 K in 9 ps and then to 100 K, and relaxed it. r²SCAN at 500 eV (PAW, Γ point, dipole correction) then relaxed it for up to 12 steps, towards 0.12 eV/Å. Atoms tagged 0 stayed where the potentials put them, and those tagged 2 moved as one body. The undoped stacks' and crystalline oxides' values were calculated beforehand in the DFT code, with the same PAW files. A threshold shift is the vacuum step of a blank, which is the same stack with a layer of HfO₂, less this stack's.", "check_against_measurements": "This method missed its check: for six elements, differences between mean shifts were 0.32 V off, where 0.25 was allowed and predicting no change gives 0.44. That supports a large change's direction, and not its size. The other quantities are unchecked. No measured shift was compared for Ce. No measured shift was compared for Pb.", "limits": "There is no silicon channel, gate metal or fixed charge, and the layer was put at the interface by hand. The potentials have no explicit long-range electrostatics. PET-MAD's energies favour large dipoles more than r²SCAN's do, so it probably exaggerates differences between layers. The slab's free faces can set its gap. The melt's height is fixed by an assumed volume for each oxide, which the added thickness mostly repeats.", "note": "This is one small glass. Its step scatters from glass to glass by 0.6 to 1.2 V, depending on the layer, so only the mean of many is a prediction. A state's shares are as the DFT code divides it among the atoms, and another division would give other shares.", "zero_of_the_shifts": "The blank only adds HfO₂ to HfO₂, which should shift nothing, yet its vacuum step lies 0.26 ± 0.05 V from that of the stack with no layer, for an unknown cause. So the zero of these shifts is unsure by about that much, and those from the blank were mostly more negative than the measured ones.", "threshold_shift_of_all_cells_V": {"mean": -0.707, "standard_error": 0.065, "cells": 122, "mean_from_the_stack_with_no_layer": -0.448}, "r2SCAN": {"vacuum_step_hafnia_less_silica_eV": -1.282, "slab_gap_eV": 1.814, "highest_filled_state_shares": {"O": 0.83, "Si": 0.0, "Hf": 0.03, "Pb": 0.12, "Ce": 0.01}, "lowest_empty_state_shares": {"O": 0.04, "Si": 0.0, "Hf": 0.0, "Pb": 0.0, "Ce": 0.96}, "threshold_shift_V": -0.579, "largest_force_left_eV_per_angstrom": 0.094, "dopants": {"Ce": {"effective_coordination_number": 4.18, "oxygen_bond_angstrom": 2.195, "share_of_its_oxygens_on_Si": 0.2, "share_of_its_oxygens_on_Hf": 0.7}, "Pb": {"effective_coordination_number": 3.24, "oxygen_bond_angstrom": 2.322, "share_of_its_oxygens_on_Si": 0.35, "share_of_its_oxygens_on_Hf": 0.59}}, "Si_O_Si_bridges": 44, "oxygens_on_one_Si": 8, "O_O_bonds": 0}, "structure_from_the_learned_potentials": {"cell_angstrom": [10.5, 10.5, 29.0], "elements": "O O O O Si O Si O O O O O Si O O Si Si Si O Si Si O O O Si O Si O O Si O O O Si O O O O O Si Si O O Si O O O O O Si Si O O O O O O Si Si O Si O O O Si Si O O Si O O Si O Hf Hf O O O O O O O O O O O O Hf O O Hf Hf O O O Hf Hf O O Hf O Hf Hf O Hf Hf Hf Hf O O Hf O Hf O O O O O O O O O O Hf O O O O Hf Hf Hf Hf O O O O Hf O Hf O O Hf O O Pb O Ce Pb O Pb Ce O Pb Pb O O O Pb O O O O", "tags": "010011110010000101000110111100010010000011101100100010111111000110101101212112222211122112221222111211121121112222121111211121222112122222212111111111111111111111", "positions_angstrom": [[7.958, 3.794, 7.409], [6.122, 8.491, 9.809], [5.118, 6.359, 5.109], [9.864, 5.05, 5.858], [2.859, 9.801, 9.247], [0.801, 2.97, 9.572], [4.566, 3.173, 10.078], [6.402, 10.188, 11.754], [9.252, 0.925, 7.56], [0.346, 1.408, 5.427], [7.737, 4.921, 12.011], [6.62, 9.999, 7.423], [1.799, 3.466, 8.371], [5.679, 4.941, 7.198], [5.818, 0.955, 5.25], [0.303, 7.844, 11.888], [1.825, 1.175, 6.105], [6.076, 8.607, 11.424], [1.164, 7.209, 6.316], [4.845, 2.131, 5.801], [5.746, 4.946, 5.565], [6.002, 3.754, 9.452], [7.297, 2.227, 11.94], [1.703, 10.051, 6.11], [0.91, 1.467, 10.251], [2.896, 9.896, 13.136], [8.245, 6.404, 11.645], [8.441, 3.466, 14.138], [5.318, 7.782, 7.439], [0.31, 5.913, 6.89], [3.46, 8.271, 5.764], [5.36, 3.747, 16.161], [8.858, 8.914, 8.589], [5.643, 9.071, 8.372], [2.894, 8.979, 10.597], [2.117, 8.838, 8.189], [7.311, 4.863, 5.1], [4.976, 3.59, 5.049], [1.847, 2.175, 7.393], [2.095, 8.552, 6.591], [9.459, 7.505, 9.192], [9.7, 6.691, 12.36], [7.618, 0.683, 9.682], [9.296, 1.217, 5.931], [4.092, 3.718, 11.497], [3.336, 3.514, 9.004], [4.357, 10.012, 8.69], [9.771, 6.56, 7.915], [8.39, 6.621, 10.046], [6.4, 3.652, 7.882], [5.002, 7.804, 5.839], [8.697, 2.614, 5.355], [0.183, 7.805, 10.237], [8.28, 0.032, 5.381], [10.152, 0.479, 9.921], [7.745, 2.976, 17.801], [4.673, 8.177, 12.18], [8.945, 0.075, 8.911], [6.65, 1.116, 10.914], [1.88, 7.5, 12.364], [6.719, 10.214, 5.786], [3.318, 1.574, 5.527], [5.481, 2.404, 7.311], [1.148, 1.695, 11.821], [5.469, 4.721, 14.84], [8.514, 4.124, 5.912], [2.194, 0.72, 9.56], [6.064, 8.851, 5.161], [7.406, 3.581, 12.909], [7.164, 7.581, 12.084], [1.253, 4.799, 7.622], [3.075, 8.633, 12.142], [6.191, 2.396, 22.128], [8.889, 9.327, 19.794], [7.656, 2.394, 23.52], [5.003, 9.58, 18.245], [10.077, 4.258, 20.215], [0.938, 5.897, 22.131], [0.938, 9.401, 22.127], [0.941, 2.4, 22.137], [8.914, 9.41, 21.93], [3.702, 7.65, 23.886], [1.973, 8.631, 15.844], [2.367, 9.285, 18.486], [2.384, 0.78, 20.013], [6.508, 4.142, 23.95], [3.665, 9.411, 21.931], [0.934, 0.462, 18.644], [4.724, 2.437, 18.19], [3.7, 4.148, 23.897], [5.078, 7.645, 22.421], [7.661, 5.893, 23.519], [10.362, 3.647, 16.47], [1.263, 7.649, 23.939], [8.916, 2.397, 21.938], [5.072, 0.647, 22.42], [6.11, 4.095, 18.476], [3.09, 2.574, 14.381], [4.469, 7.838, 16.444], [10.322, 0.65, 22.422], [2.418, 4.039, 16.948], [5.964, 7.55, 18.184], [3.776, 9.603, 19.87], [6.514, 7.644, 23.946], [3.439, 5.719, 19.774], [3.553, 2.52, 16.352], [7.661, 9.398, 23.516], [3.641, 2.353, 19.9], [10.147, 0.516, 20.334], [4.906, 0.714, 20.369], [2.41, 5.897, 23.516], [6.188, 9.396, 22.131], [2.409, 2.398, 23.525], [8.948, 4.148, 23.893], [2.336, 3.903, 19.729], [1.257, 0.646, 23.949], [0.038, 2.304, 18.573], [4.506, 7.63, 20.116], [9.918, 7.596, 20.306], [7.794, 0.628, 19.377], [8.948, 0.646, 23.895], [1.955, 6.151, 18.525], [4.862, 4.137, 20.252], [8.668, 5.925, 19.734], [6.505, 0.647, 23.945], [4.48, 0.584, 15.729], [3.699, 0.65, 23.893], [1.26, 4.15, 23.951], [10.326, 7.649, 22.418], [8.797, 2.445, 19.689], [3.407, 9.664, 16.733], [10.324, 4.146, 22.425], [7.424, 7.869, 19.605], [8.915, 5.899, 21.934], [8.953, 7.65, 23.887], [3.668, 5.894, 21.934], [2.41, 9.401, 23.515], [3.666, 2.402, 21.939], [5.073, 4.143, 22.425], [2.298, 1.046, 17.142], [6.189, 5.892, 22.134], [0.781, 4.3, 18.328], [7.176, 5.8, 18.076], [7.141, 8.456, 16.858], [2.47, 4.189, 12.874], [4.675, 5.755, 18.194], [2.676, 6.299, 16.305], [6.218, 8.0, 14.894], [0.704, 6.215, 15.78], [6.739, 0.573, 17.373], [8.728, 4.534, 16.127], [7.517, 4.102, 20.014], [10.277, 8.263, 16.015], [4.52, 1.126, 13.44], [10.04, 9.569, 18.111], [10.396, 9.23, 12.554], [6.678, 5.792, 15.124], [0.808, 0.443, 13.58], [5.91, 3.767, 13.573], [4.018, 5.417, 14.561], [9.729, 5.613, 18.066], [5.164, 1.623, 10.429]]}, "structure_after_r2SCAN": {"cell_angstrom": [10.5, 10.5, 29.0], "elements": "O O O O Si O Si O O O O O Si O O Si Si Si O Si Si O O O Si O Si O O Si O O O Si O O O O O Si Si O O Si O O O O O Si Si O O O O O O Si Si O Si O O O Si Si O O Si O O Si O Hf Hf O O O O O O O O O O O O Hf O O Hf Hf O O O Hf Hf O O Hf O Hf Hf O Hf Hf Hf Hf O O Hf O Hf O O O O O O O O O O Hf O O O O Hf Hf Hf Hf O O O O Hf O Hf O O Hf O O Pb O Ce Pb O Pb Ce O Pb Pb O O O Pb O O O O", "tags": "010011110010000101000110111100010010000011101100100010111111000110101101212112222211122112221222111211121121112222121111211121222112122222212111111111111111111111", "positions_angstrom": [[7.958, 3.794, 7.409], [6.128, 8.467, 9.789], [5.118, 6.359, 5.109], [9.864, 5.05, 5.858], [2.858, 9.802, 9.242], [0.813, 2.965, 9.583], [4.548, 3.143, 10.043], [6.378, 10.159, 11.718], [9.252, 0.925, 7.56], [0.346, 1.408, 5.427], [7.631, 4.912, 11.964], [6.62, 9.999, 7.423], [1.799, 3.466, 8.371], [5.679, 4.941, 7.198], [5.818, 0.955, 5.25], [0.28, 7.766, 11.867], [1.825, 1.175, 6.105], [6.061, 8.578, 11.398], [1.164, 7.209, 6.316], [4.845, 2.131, 5.801], [5.746, 4.946, 5.565], [5.989, 3.747, 9.449], [7.279, 2.203, 11.848], [1.703, 10.051, 6.11], [0.909, 1.451, 10.242], [2.854, 9.77, 13.158], [8.203, 6.372, 11.609], [8.362, 3.42, 14.033], [5.318, 7.782, 7.439], [0.31, 5.913, 6.89], [3.46, 8.271, 5.764], [5.182, 3.477, 16.034], [8.858, 8.914, 8.589], [5.643, 9.071, 8.372], [2.845, 8.992, 10.599], [2.117, 8.838, 8.189], [7.311, 4.863, 5.1], [4.976, 3.59, 5.049], [1.847, 2.175, 7.393], [2.095, 8.552, 6.591], [9.434, 7.496, 9.185], [9.668, 6.612, 12.318], [7.602, 0.65, 9.65], [9.296, 1.217, 5.931], [4.011, 3.645, 11.451], [3.343, 3.521, 8.956], [4.357, 10.012, 8.69], [9.771, 6.56, 7.915], [8.351, 6.609, 10.014], [6.4, 3.652, 7.882], [5.002, 7.804, 5.839], [8.697, 2.614, 5.355], [0.163, 7.769, 10.221], [8.28, 0.032, 5.381], [10.146, 0.473, 9.921], [7.575, 2.71, 17.665], [4.644, 8.125, 12.112], [8.942, 0.067, 8.905], [6.619, 1.081, 10.862], [1.862, 7.401, 12.301], [6.719, 10.214, 5.786], [3.318, 1.574, 5.527], [5.481, 2.404, 7.311], [1.156, 1.657, 11.818], [5.296, 4.51, 14.764], [8.514, 4.124, 5.912], [2.193, 0.725, 9.54], [6.064, 8.851, 5.161], [7.32, 3.542, 12.821], [7.156, 7.57, 12.07], [1.253, 4.799, 7.622], [3.039, 8.552, 12.111], [5.967, 2.071, 21.986], [8.688, 9.012, 19.647], [7.432, 2.069, 23.379], [4.793, 9.294, 18.102], [9.863, 3.935, 20.083], [0.714, 5.572, 21.989], [0.715, 9.076, 21.986], [0.717, 2.075, 21.996], [8.69, 9.085, 21.788], [3.478, 7.325, 23.745], [1.766, 8.379, 15.654], [2.16, 8.981, 18.318], [2.178, 0.469, 19.852], [6.284, 3.817, 23.808], [3.442, 9.086, 21.789], [0.721, 0.152, 18.498], [4.532, 2.139, 18.052], [3.477, 3.823, 23.756], [4.854, 7.32, 22.279], [7.437, 5.568, 23.378], [10.18, 3.362, 16.373], [1.04, 7.324, 23.798], [8.693, 2.072, 21.796], [4.848, 0.322, 22.278], [5.916, 3.791, 18.349], [2.944, 2.334, 14.26], [4.229, 7.537, 16.348], [10.098, 0.325, 22.281], [2.229, 3.775, 16.797], [5.748, 7.23, 18.079], [3.561, 9.291, 19.721], [6.29, 7.32, 23.804], [3.241, 5.391, 19.632], [3.363, 2.248, 16.24], [7.437, 9.073, 23.375], [3.442, 2.029, 19.766], [9.96, 0.165, 20.187], [4.692, 0.39, 20.226], [2.187, 5.572, 23.375], [5.964, 9.071, 21.989], [2.185, 2.073, 23.383], [8.724, 3.824, 23.752], [2.141, 3.575, 19.565], [1.033, 0.322, 23.807], [-0.164, 1.988, 18.451], [4.299, 7.312, 19.962], [9.709, 7.282, 20.163], [7.589, 0.318, 19.246], [8.724, 0.321, 23.753], [1.759, 5.844, 18.394], [4.652, 3.812, 20.119], [8.454, 5.623, 19.616], [6.281, 0.322, 23.804], [4.313, 0.325, 15.637], [3.475, 0.325, 23.752], [1.036, 3.826, 23.81], [10.102, 7.325, 22.276], [8.584, 2.145, 19.542], [3.195, 9.388, 16.586], [10.101, 3.821, 22.284], [7.206, 7.565, 19.489], [8.691, 5.574, 21.792], [8.729, 7.326, 23.745], [3.444, 5.57, 21.792], [2.186, 9.076, 23.373], [3.442, 2.077, 21.797], [4.849, 3.818, 22.283], [2.092, 0.77, 16.989], [5.966, 5.568, 21.993], [0.579, 3.982, 18.196], [6.985, 5.504, 17.97], [6.928, 8.172, 16.767], [2.288, 3.945, 12.738], [4.481, 5.431, 18.067], [2.423, 6.039, 16.174], [5.985, 7.77, 14.812], [0.419, 5.974, 15.668], [6.535, 0.248, 17.236], [8.57, 4.345, 16.056], [7.297, 3.786, 19.896], [10.06, 8.047, 15.818], [4.48, 0.956, 13.397], [9.823, 9.268, 17.943], [10.38, 9.138, 12.562], [6.476, 5.596, 15.104], [0.785, 0.364, 13.593], [5.819, 3.637, 13.476], [3.844, 5.192, 14.487], [9.537, 5.306, 17.967], [5.142, 1.589, 10.368]]}, "run_times": ["melt and quench of 2 cells with the learned potential PET-MAD, 64 runs (162 atoms): 2,190 to 7,304 s each on 4 vCPUs (AMD EPYC, Intel Xeon).", "r²SCAN relaxation, 128 runs (162 atoms): 320 to 14,587 s each on 16 vCPUs (AMD EPYC, Intel Xeon).", "HSE06 single point, 3 runs (162 atoms): 591 to 923 s each on 16 vCPUs (AMD EPYC)."]}